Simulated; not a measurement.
{"formula": "BaYFe4O7", "space_group": "C2", "property": "magnetic ground state among collinear orders", "method": {"name": "r²SCAN+U (U = 2.5 eV on Fe)", "program": "dft", "known_error": "On oxides and halides with a U in our tests, it told rightly whether a magnet has a net moment or is an antiferromagnet in 158 of 184, missed measured ordered moments by 0.3 μB on average, and gave an order to 10 of 11 that really have none. Its competing phases and elements may have used one too. Put on one zero, their energies agreed within 0.13 meV per atom in nine of ten, but about one magnetic run in fifty ended in another state."}, "notes": ["The moments are spins alone, and a site's is that within a sphere whose radius is about 0.4 of its atom's shortest bond.", "A label such as Fe1 counts that element's sites, in the structure's order.", "In our tests on oxides, the gap in r²SCAN with a U missed measured ones by 0.5 eV on average, and was about as often too wide as too narrow.", "With a U, an order of the d orbitals can distort a crystal far more than it really does."], "caution": "Some of these results are doubtful; see the notes after them.", "structure": {"cell": {"a": 8.54, "b": 9.407, "c": 6.028, "beta": 132.32}, "sites": [["Ba", "2a", 0, 0, 0], ["Y", "2b", 0, 0.2525, 0.5], ["Fe", "4c", 0.0235, 0.6464, 0.7466], ["Fe", "4c", 0.2449, 0.3888, 0.2599], ["O", "2a", 0, 0.5218, 0], ["O", "2b", 0, 0.0151, 0.5], ["O", "2b", 0, 0.4977, 0.5], ["O", "4c", 0.1965, 0.7781, 0.4074], ["O", "4c", 0.2011, 0.2292, 0.0033]], "relaxed_in": "r²SCAN+U (U = 2.5 eV on Fe)", "starting_structure": "a calculated one from the Materials Project"}, "values": {"magnetic_order": "antiferromagnetic", "kind_of_order_is_decided_in_this_method": true, "net_moment_μB_per_formula_unit": 0.0, "site_moments_μB": {"Fe1": [3.54, -3.54], "Fe2": [3.29, -3.29], "O2": [0.11, -0.11], "O3": [0.21, -0.21], "O5": [0.08, -0.08], "O4": [0.06, -0.06]}, "list_of_orders": [{"order": "spins opposed in none of the Fe1–Fe1 pairs at 2.80 Å, all of the Fe1–Fe2 pairs at 3.01 Å, all of the Fe2–Fe2 pairs at 3.22 Å, all of the Fe1–Fe1 pairs at 3.34 Å, all of the Fe1–Fe2 pairs at 3.36 Å and none at 3.38 Å", "energy_meV_per_magnetic_atom": -36}, {"order": "the ground state's order (spins opposed in none of the Fe1–Fe1 pairs at 2.80 Å, all of the Fe1–Fe2 pairs at 3.01 Å, all of the Fe2–Fe2 pairs at 3.22 Å, all of the Fe1–Fe1 pairs at 3.34 Å, none of the Fe1–Fe2 pairs at 3.36 Å and all at 3.38 Å)", "energy_meV_per_magnetic_atom": -35}, {"order": "spins opposed in none of the Fe1–Fe1 pairs at 2.80 Å, half of the Fe1–Fe2 pairs at 3.01 Å, all of the Fe2–Fe2 pairs at 3.22 Å, none of the Fe1–Fe1 pairs at 3.34 Å, half of the Fe1–Fe2 pairs at 3.36 Å and half at 3.38 Å", "energy_meV_per_magnetic_atom": -32}, {"order": "parallel spins", "energy_meV_per_magnetic_atom": 0}, {"order": "spins opposed in all of the Fe1–Fe1 pairs at 2.80 Å, half of the Fe1–Fe2 pairs at 3.01 Å, none of the Fe2–Fe2 pairs at 3.22 Å, all of the Fe1–Fe1 pairs at 3.34 Å, half of the Fe1–Fe2 pairs at 3.36 Å and half at 3.38 Å", "energy_meV_per_magnetic_atom": 48}]}, "ground_state": {"method": "r²SCAN+U", "program": "dft", "energy_above_hull_meV_per_atom": 48}, "notes_on_the_results": {"notes": ["By their coarse meshes of k-points, the list's energies can be several meV off.", "The crystal's relaxation began in space group I-4 with 13 atoms in the primitive cell, and didn't keep that symmetry.", "The lowest calculated mixture of competing phases rests on the fitted energy of Fe, with which that metal's compounds are usually off by 0.1 eV for each of its atoms, and seldom by over 0.3. Alloys and other metal-rich compounds of Fe are left out in r²SCAN+U, and one of them might lower the mixture.", "Spins are parallel out to 2.72 Å, and opposed in all of the Fe1–Fe2 pairs at 3.04 Å and in all of the Fe2–Fe2 pairs at 3.11 Å.", "This is the lowest state found from 20 collinear starts. The list's distances and energies, per Fe, are from rougher runs with fewer k-points, on the structure relaxed from parallel spins. With the two compared states relaxed and with the full k-points, this state lies 47 meV per Fe below parallel spins. The order that is lowest in the list ends 0.2 meV per Fe above this one. The list leaves out further states, from −31 up.", "The electrons with a U may settle in several states, and this is the lowest that a search found in this cell. The orbitals with a U have less symmetry than the starting structure, and the atoms were free to follow. A run that starts from free atoms' orbitals, with high parallel spins, ends instead in a metal. Before DFT's relaxation, which may have begun from a structure that a learned potential had relaxed, that lies 14 meV per atom above the lowest state that a search of the orbitals finds."]}}